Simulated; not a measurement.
{"formula": "ZnV2O6", "space_group": "C2/m", "property": "dielectric response", "method": {"name": "r²SCAN perturbation theory, at 0 K", "program": "dft", "known_error": "In our tests against measurements, in r²SCAN, electronic permittivities over 5, in transition metals' compounds, were typically 16% too high (12 crystals), and static ones under 20 in those compounds were 13% off (10, mostly measured at room temperature)."}, "notes": ["The indices and the reflectance, at normal incidence, hold well below the gap and above the vibrations, and the polarisability is by Clausius and Mossotti's relation. A single permittivity is a mean over directions, and the single index and the reflectance follow from the mean electronic permittivity. The principal indices are listed lowest first, and the birefringence is their spread.", "Tensors have x along a and y in the plane of a and b, and a Born tensor is that of the atom at its site's listed position, with a row for each direction of the field. An element's sites are numbered in the structure's order.", "The listed frequencies are harmonic, at Γ and transverse, with each degenerate set given once. Stability away from Γ wasn't calculated.", "The remaining notes are on the crystal's structure and ground state.", "A measured crystal that otherwise matches it is reported with a distortion to a lower symmetry, which the calculated one lacks.", "In our tests on thirteen oxides of pentavalent V, the gap in r²SCAN was from 13% narrower than the measured one to 30% wider, and more often wider."], "caution": "Some of these results are doubtful; see the notes after them.", "structure": {"cell": {"a": 9.264, "b": 3.478, "c": 6.633, "beta": 110.33}, "sites": [["Zn", "2a", 0, 0, 0], ["V", "4i", 0.1959, 0, 0.6607], ["O", "4i", 0.0379, 0, 0.7276], ["O", "4i", 0.3058, 0, 0.4324], ["O", "4i", 0.3458, 0, 0.8887]], "relaxed_in": "r²SCAN", "starting_structure": "a calculated one from the Alexandria database"}, "values": {"static_permittivity": 18.9, "electronic_permittivity": 5.31, "ionic_permittivity": 13.6, "refractive_index": 2.3, "principal_refractive_indices": [2.156, 2.319, 2.43], "birefringence": 0.273, "reflectance_below_the_gap": 0.156, "electronic_polarisability_Å3_per_formula_unit": 14.1, "static_permittivity_tensor": [[18.7, 0, 3.8], [0, 26.9, 0], [3.8, 0, 11.1]], "electronic_permittivity_tensor": [[5.38, 0, -0.04], [0, 5.9, 0], [-0.04, 0, 4.65]], "born_charges_e": [{"site": "Zn", "mean": 2.78, "tensor": [[3.08, 0, -0.85], [0, 2.37, 0], [0.54, 0, 2.89]]}, {"site": "V", "mean": 5.05, "tensor": [[4.98, 0, 0.71], [0, 6.5, 0], [-0.21, 0, 3.67]]}, {"site": "O1", "mean": -1.9, "tensor": [[-3.44, 0, 0.54], [0, -0.96, 0], [0.53, 0, -1.3]]}, {"site": "O2", "mean": -2.7, "tensor": [[-1.24, 0, 0.45], [0, -5.45, 0], [0.69, 0, -1.41]]}, {"site": "O3", "mean": -1.85, "tensor": [[-1.85, 0, -1.27], [0, -1.27, 0], [-1.28, 0, -2.41]]}], "infrared_active_frequencies_cm-1": [74, 130, 180, 284, 286, 314, 374, 395, 523, 535, 824, 881], "permittivity_that_each_adds": [2.2, 3.68, 1.15, 0.13, 1.9, 0.09, 0.18, 0.2, 2.81, 0.32, 0.67, 0.28], "other_optical_frequencies_cm-1": [150, 173, 216, 271, 293, 304, 348, 435, 523, 732, 806, 950], "highest_polar_longitudinal_frequency_cm-1": 987}, "measured": ["The measured static permittivity is 14.6, by microwave dielectric measurement, on a sintered ceramic, for the crystal whose published structure has space group C2 (Lin et al., Journal of the European Ceramic Society, 2024).", "A static permittivity can change greatly with temperature where a phonon is soft.", "Measured: highest zone-centre phonon 914 cm⁻¹ (powder, Raman)."], "ground_state": {"method": "r²SCAN", "program": "dft", "energy_above_hull_meV_per_atom": 5, "magnetic_order": "none"}, "notes_on_the_results": {"notes": ["The k-mesh may be coarse for the vibrations. It wasn't refined further, since a small error in their forces would change the static permittivity by under 4%.", "Of the 13.6 that the ions add to the mean permittivity, 3.68 comes from the vibration at 130 cm⁻¹ (kinetic energy 73% Zn and 20% O), 2.81 from that at 523 cm⁻¹ (85% O and 15% V) and 2.20 from that at 74 cm⁻¹ (75% Zn, 15% V and 10% O). The polar vibrations' mean frequency, weighted by what each adds and taken over inverse squares, is 140 cm⁻¹.", "The lowest optical vibration's kinetic energy is 75% Zn, 15% V and 10% O, and the highest one's 83% O and 17% V.", "The structure's symmetry forbids piezoelectricity."]}, "run_times": {"this_property": ["r²SCAN DFPT Γ-point phonons, permittivity and Born charges with their ground state (9 atoms, 144 k-points, further k-points of its own for the field's response): 22 s on 16 vCPUs (Intel Xeon)."]}}